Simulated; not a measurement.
{"formula": "Ni5Ir", "space_group": "Cmmm", "property": "orbital make-up of the electronic states", "method": {"name": "r²SCAN, with Löwdin's projections of the states", "program": "our DFT code", "known_error": "In our tests on 61 crystals, our DFT code and VASP agreed within 0.05 eV on a centre and 1 point on a share nine times in ten, but another choice of orbitals often changes a share by 10 to 60% of itself, and typically moves a centre by 0.1 eV, or by 0.3 for an early metal's d and 0.7 for a metal's p."}, "notes": ["Our DFT code projects the states on free atoms' orbitals, made orthogonal by Löwdin's method, and our own script averages over energy, so counts and shares are approximate.", "A shell's centre is the mean energy of the middle 80% of its filled states, over all its element's atoms, and its marks are the means around their 10% and 90% points. Its count includes its share of the bonds, so a formally empty shell has one too.", "Energies are from the Fermi level, and states are counted down to −12 eV. A shell may have gaps between its marks, so its centre is a mean and needn't be a level. Weight in a distant band can pull a mark far out, and the centre too.", "Densities of states are of both spins, and are converged to about 5%, except beside narrow peaks and in dips. Those at the Fermi level are averaged over about 0.1 eV, so beside a steep edge they take in its tail.", "The rest of the states lies in shells that aren't named, such as most elements' outer s, or in no orbital, as between the atoms. Most metals' empty p shells aren't projected on, so their neighbours' counts and shares take in part of that weight.", "These states are calculated without spin–orbit coupling, which would split Ir 5d.", "The remaining notes are on the crystal's structure and ground state.", "The magnetic orders were compared without spin–orbit coupling, which is strong on Ir, and can change which is lowest.", "r²SCAN can give a metal moments that are too large, or that the real one lacks, and can choose the wrong order."], "values": {"filled_shells": {"Ni 3d": {"electrons_per_atom": 8.8, "centre_eV": -2.4, "lower_mark_eV": -4.5, "upper_mark_eV": -0.8}, "Ir 5d": {"electrons_per_atom": 8.1, "centre_eV": -3.55, "lower_mark_eV": -5.8, "upper_mark_eV": -0.7}}, "states_at_the_fermi_level_per_eV_per_atom": 1.14, "mean_states_per_eV_per_atom_in_ranges_from_the_fermi_level": {"−1.5 to 0 eV": 1.6, "−0.3 to 0 eV": 0.99, "0 to 0.3 eV": 1.3, "0 to 1.5 eV": 0.74}, "shares_at_the_fermi_level_percent": {"Ni 3d": 81, "Ir 5d": 13, "the rest": 6}, "states_at_the_fermi_level_per_eV_per_atom_of_its_element": {"Ni 3d": 1.11, "Ir 5d": 0.87}}, "structure": {"cell": {"a": 3.575, "b": 10.652, "c": 3.554}, "sites": [["Ni", "2a", 0, 0, 0], ["Ni", "4i", 0, 0.3295, 0], ["Ni", "4j", 0, 0.1679, 0.5], ["Ir", "2c", 0.5, 0, 0.5]], "relaxed_in": "r²SCAN", "starting_structure": "a calculated one from the Alexandria database"}, "ground_state": {"method": "r²SCAN", "program": "our DFT code", "energy_above_hull_meV_per_atom": 23, "magnetic_order": "ferromagnetic"}, "notes_on_the_results": {"notes": ["Within 1.5 eV of the Fermi level the density of states, per eV and atom and averaged over about 0.1 eV, is highest (2.48) at −1.45 eV. Within 1.5 eV of the Fermi level it is lowest (0.28) at the upper end of that range.", "The remaining notes are on the crystal's structure and ground state.", "Another structure of this formula, one from Alexandria in space group C2/m, lies 9 meV per atom below the crystal."]}, "run_times": {"this_property": ["Our DFT code, r²SCAN single point with density of states (6 atoms, 1,210 k-points, 19×19×19 k-mesh for the density of states, spin-polarised): 56 s on 16 vCPUs (AMD EPYC)."]}}